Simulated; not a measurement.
{"material": "amorphous H₅₀B₂₀N₁₈C₁₂ at 2.376 g/cm³", "nominal_atomic_percent": {"B": 20.0, "C": 12.0, "H": 50.0, "N": 18.0}, "how_its_cells_were_made": "Learned potentials (NEPs) cooled 6 melts of about 155 atoms (starting temperature 4000 K) at 35 to 560 K/ps, at the stated density. Of several coolings of each, the amorphous one of lowest energy was annealed by the learned potential PET-MAD. The amorphous ones were 6 from NEP89. VASP, in r²SCAN+rVV10 without spin, then relaxed each glass's atoms at 0 K. Springs hindered gas molecules from forming while it was hot. The density is an input. So fast a quench leaves far more dangling bonds than a real film has, and the composition may really crystallise or unmix.", "remarks": ["Some of these results are doubtful; see the notes after them."], "cells": 6, "density": {"method": "It's an input.", "g_per_cm3": 2.38}, "pressure": {"method": "The static pressure at that density, in r²SCAN+rVV10 by our DFT code.", "known_error": "It was within 1.5 GPa of VASP's in 19 films. It depends on the quench, and isn't a prediction of a deposited film's stress.", "caution": "Some of these results are doubtful; see the notes after them.", "gpa": 39.0, "notes_on_the_results": {"caution": ["At this density the quenched network is strongly compressed, so the values below aren't those of a film that is free of stress."]}}, "thermal_conductivity": {"method": "Calculated by the harmonic theory of Allen and Feldman, in r²SCAN+rVV10 without spin, by our plane-wave PAW DFT code. That relaxed each cell's atoms again at its volume, to 0.003 eV/Å, and found its force constants by perturbation theory, at 500 eV and the k-point (¼, ¼, ¼). They were interpolated to 4×4×4 wavevectors, with the long-ranged forces of the Born charges. A mode's diffusivity sums its couplings to the others by the heat flux, and we gave that sum's delta function a Gaussian's standard deviation of 2.3 to 2.4 meV, which is four spacings of the lower half of the modes. The modes have Bose–Einstein statistics, and the structure is frozen at every temperature. Anharmonicity, the long free paths of sound waves, any electrons' heat and a film's interfaces are left out.", "known_error": "It failed its check, and can read far too low. For 17 films of silicon nitride, silicon and carbon at room temperature, it gave a median 0.7 of the measured value, and 0.4 to 1.0 for eight in ten. It told them apart no better than one constant does. Hydrogenated silicon came out at a third of the measured value, and a bulk diamond-like carbon at under a tenth. Three carbon films read 0.8 to 1.5 at room temperature, and 0.4 to 0.9 at 100 K.", "numerical_tests": "In tests on ten networks' cells, more k-points moved the value at 300 K by 1% or less, and the Born charges' forces by up to 3%. Twice the atoms raised silicon's by 11%. VASP's force constants, with our own sum, agreed within about 1% in one cell.", "cautions": ["Some of these results are doubtful; see the notes after them."], "at_300_k_w_per_m_k": 1.5, "its_standard_error_over_the_cells": 0.03, "by_cell_at_300_k_w_per_m_k": {"1": 1.48, "2": 1.59, "3": 1.42, "4": 1.48, "5": 1.57, "6": 1.46}, "thermal_diffusivity_at_300_k_mm2_per_s": 0.632, "by_temperature_w_per_m_k": {"100 K": 0.437, "150 K": 0.763, "200 K": 1.05, "250 K": 1.29, "300 K": 1.5, "400 K": 1.81, "500 K": 2.03, "600 K": 2.19}, "notes_on_the_results": {"cautions": ["In every cell, halving or doubling the Gaussian changes the value at 100 K by 21 to 27%."]}}, "minimum_thermal_conductivity": {"method": "Cahill and Pohl's formula, for comparison, with the speeds of sound from Voigt's averages of VASP's r²SCAN+rVV10 elastic constants. For those a learned potential proposed how the ions follow a strain.", "known_error": "For 17 films, the value at 300 K was a median 0.75 of the measured one, and 0.55 to 1.5 for eight in ten. It told them apart no better than one constant does.", "longitudinal_and_transverse_speeds_km_per_s": [12.8, 6.84], "at_300_k_w_per_m_k": 2.1, "at_high_temperature_w_per_m_k": 5.3}, "thermodynamics": {"method": "Our harmonic sums over the same r²SCAN+rVV10 modes of our DFT code, at constant volume.", "known_error": "They weren't checked against measurements. They leave out anharmonicity, expansion, the glass transition and the configurational entropy.", "heat_capacity_j_per_g_k": {"100 K": 0.153, "150 K": 0.335, "200 K": 0.546, "250 K": 0.77, "300 K": 0.999, "400 K": 1.43, "500 K": 1.8, "600 K": 2.09}, "vibrational_entropy_at_300_k_j_per_k_and_mole_of_atoms": 3.91, "zero_point_energy_mev_per_atom": 243.0}, "vibrations": {"method": "Our sums over the same harmonic r²SCAN+rVV10 modes and Allen–Feldman diffusivities of our DFT code, with the cells pooled. A participation ratio is 1 where all atoms share a mode's energy equally.", "known_error": "They weren't checked against measurements. In four cells of various glasses, VASP's wavenumbers agreed within about 5 cm⁻¹ (root mean square). So small a cell describes the lowest band poorly, and overstates a localised mode's participation ratio.", "columns": ["per cent of the modes", "their mean diffusivity in mm²/s", "per cent of the conductivity at 300 K", "their mean participation ratio at Γ", "per cent of the infrared intensity at Γ, by the Born charges of every cell"], "by_wavenumber_per_cm": {"0 to 200": [2.0, 1.734, 20.4, 0.27, 0.2], "200 to 400": [8.2, 0.885, 36.4, 0.34, 1.4], "400 to 600": [11.2, 0.604, 25.8, 0.37, 2.7], "600 to 800": [9.4, 0.366, 9.0, 0.32, 3.5], "800 to 1000": [11.5, 0.25, 4.4, 0.32, 8.0], "1000 to 1200": [15.4, 0.214, 2.8, 0.31, 17.4], "1200 to 1400": [14.2, 0.165, 1.1, 0.24, 18.7], "1400 to 1600": [8.2, 0.068, 0.1, 0.1, 7.4], "1600 to 1800": [2.7, 0.022, 0.0, 0.04, 2.0], "1800 to 2000": [0.5, 0.009, 0.0, 0.01, 1.7], "2000 to 2200": [0.4, 0.01, 0.0, 0.01, 1.9], "2200 to 2400": [0.5, 0.009, 0.0, 0.01, 2.9], "2400 to 2600": [0.9, 0.01, 0.0, 0.01, 4.5], "2600 to 2800": [1.2, 0.004, 0.0, 0.01, 2.9], "2800 to 3000": [1.4, 0.005, 0.0, 0.01, 5.0], "3000 to 3200": [2.7, 0.004, 0.0, 0.01, 4.4], "3200 to 3400": [4.7, 0.005, 0.0, 0.01, 6.9], "3400 to 3600": [3.7, 0.004, 0.0, 0.01, 6.9], "3600 to 3800": [1.0, 0.002, 0.0, 0.01, 1.5], "3800 to 4000": [0.1, 0.0, 0.0, 0.01, 0.1]}}, "dielectric_response": {"method": "Perturbation theory in r²SCAN+rVV10 by our DFT code, on a shifted 2×2×2 mesh, with the ions' part from the harmonic modes at Γ. One soft mode can dominate that part in a cell, so these are medians over every cell.", "known_error": "These weren't checked against measurements, and defect levels in a quenched cell's gap can inflate them. In 16 cells the electronic constant was a median 7% above that of a method in VASP, and the static one 11%.", "electronic_dielectric_constant": 4.54, "static_dielectric_constant": 6.54, "mean_born_charges_e": {"B": 1.55, "C": -0.48, "H": 0.11, "N": -1.7}}, "notes_on_the_results": {"remarks": ["The cells together hold free molecules, which a real film might lose: 1 C2H6."]}, "run_times": ["r²SCAN+rVV10 relaxation, perturbation theory with a field and Allen–Feldman sums in our DFT code, 6 runs (154 to 157 atoms): 561 to 690 s each on 16 vCPUs (AMD EPYC)."]}